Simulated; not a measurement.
{"formula": "Gd2O2(CN2)", "space_group": "P-3m1", "property": "effective masses", "method": {"name": "r²SCAN without spin–orbit coupling or phonons, as the bare bands' conductivity masses, averaged over each edge's carriers at 300 K", "program": "The DFT code and BoltzTraP2 26.3.1"}, "notes": ["A carrier's mass is the harmonic mean over directions.", "The distance to the next band is the least at one k-point, among the states within 0.1 eV of the edge.", "The masses are averaged over magnetic domains.", "Spin–orbit coupling on its heavy atoms can change the masses markedly.", "The moments are held in their order, which a real crystal may have lost at 300 K. Another order, even of nearly the same energy, can halve or double a heavy mass.", "The remaining notes are on the crystal's structure and ground state.", "The gap in r²SCAN is typically 20 to 30% too narrow, by our tests.", "r²SCAN can choose the wrong magnetic order, or give one to a crystal that really has none."], "caution": "Some of these results are doubtful; see the notes after them.", "values": {"electron_mass_mₑ": 6.4, "electron_masses_by_direction_mₑ": {"in the ab plane": 4.5, "along c": 39}, "electron_density_of_states_mass_mₑ": 9.5, "effective_density_of_conduction_states_at_300_K_per_cm3": 7.3e+20, "distance_to_the_next_conduction_band_of_its_spin_eV": 0.06, "hole_mass_mₑ": 3.1, "hole_masses_by_direction_mₑ": {"in the ab plane": 3.0, "along c": 3.5}, "hole_density_of_states_mass_mₑ": 7.2, "effective_density_of_valence_states_at_300_K_per_cm3": 4.8e+20, "distance_to_the_next_valence_band_of_its_spin_eV": 0.0}, "structure": {"cell": {"a": 3.778, "c": 8.227}, "sites": [["Gd", "2d", "1/3", "2/3", 0.3211], ["C", "1a", 0, 0, 0], ["O", "2d", "1/3", "2/3", 0.6028], ["N", "2c", 0, 0, 0.1492]], "relaxed_in": "r²SCAN", "starting_structure": "a calculated one from the Materials Project"}, "ground_state": {"method": "r²SCAN", "program": "dft", "energy_above_hull_meV_per_atom": 0, "magnetic_order": "antiferromagnetic"}, "notes_on_the_results": {"notes": ["HSE06 puts a band edge in another valley, so the masses may differ from these.", "The conduction bottom may be gadolinium's empty 4f level, as it chiefly was in 13 of the 29 crystals with Gd and a gap over 4 eV whose edges we analysed. The electrons' masses then depend strongly on where that level falls, and in one repeat a second code's was nearly three times as heavy.", "The magnetic cell is twice as large as the crystal's primitive cell. That folds the bands, so the next band can be the same one, brought from another wavevector."], "on_the_method": {"known_error": "We have no test on magnets or on bands as narrow as its electrons' and holes', whose masses depend strongly on the functional, and whose real carriers often hop as small polarons."}}, "run_times": {"this_property": ["r²SCAN single point with band energies, 6 runs (14 atoms, 288 k-points, spin-polarised): from 9 s (bands at 2 k-points) to 21 s (bands at 320 k-points) on 16 vCPUs (AMD EPYC), summing to 88 s.", "BoltzTraP2, band interpolation and Boltzmann transport (14 atoms, 28 bands, 605 irreducible k-points): 14 s on 4 vCPUs (AMD EPYC).", "Together these used 24 vCPU-minutes."]}}